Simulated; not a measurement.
{"formula": "TeSe", "space_group": "Fm-3m", "property": "Bader charges", "method": {"name": "r²SCAN+rVV10, with Bader's analysis of the density", "program": "our DFT code", "known_error": "In our tests on over 100 crystals, our DFT code's and VASP's mean charges of an element differed by 0.01 e in the median, and by about 0.3 e at most, in perchlorates, where our DFT code's match a calculation with all the electrons."}, "notes": ["A Bader charge is not an oxidation state: in a salt it's usually smaller, and in an alloy it also counts how the atoms share the space.", "Our own script averages the atoms' charges, and gives any maximum of the density on a bond between two like atoms of a non-metal or metalloid to those atoms.", "Electrons between the atoms, as in an electride, count as an atom's unless the density has a maximum there.", "The values leave out spin–orbit coupling."], "caution": "The crystal's structure or ground state is in some doubt; see the notes after the results.", "structure": {"cell": {"a": 5.978}, "sites": [["Te", "4a", 0, 0, 0], ["Se", "4b", 0.5, 0.5, 0.5]], "relaxed_in": "r²SCAN+rVV10", "starting_structure": "a calculated one from the Alexandria database"}, "values": {"mean_charges_e": {"Te": 0.29, "Se": -0.29}, "mean_basin_volumes_Å3": {"Te": 28.6, "Se": 24.8}}, "ground_state": {"method": "r²SCAN+rVV10", "program": "our DFT code", "energy_above_hull_meV_per_atom": 129, "magnetic_order": "none"}, "notes_on_the_results": {"notes": ["The remaining notes are on the crystal's structure and ground state.", "Another structure of this formula, one from the Materials Project in space group P1, whose strongest bonds, judged by their lengths, form chains, lies 127 meV per atom below the crystal."]}, "run_times": {"this_property": ["Our DFT code, r²SCAN+rVV10 single point with Bader charges (2 atoms, 16×16×16 k-mesh): 7 s on 4 vCPUs (Intel Xeon)."]}}